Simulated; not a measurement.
{"formula": "KBi2CuS4", "space_group": "Cmc2_1", "property": "surface energy and band edges", "of": {"face": "(1 3 0)", "termination": "Cu, with K at 0.34 Å beneath it as cut"}, "method": {"name": "r²SCAN on a slab, with HSE06 for the band edges that are marked so", "program": "dft", "known_error": "In our tests on ten faces, ionisation energies were on average 0.4 eV off in HSE06 and 0.8 in r²SCAN, and up to 1.1 and 1.7 too low (MgO), and seven faces' affinities 0.3 and 0.4 eV off on average, and up to 0.9 and 1.2; the surface energy is untested."}, "notes": ["The slab is bare and stoichiometric. A learned potential (PET-OMat) chose its cut and starting positions, from which r²SCAN relaxed it, with its middle held. A reconstruction may have been missed.", "The remaining notes are on the crystal's structure and ground state.", "The ground state's two gaps alone don't show whether spin–orbit coupling has inverted the bands.", "r²SCAN puts Cu's and Ag's filled d levels too high, so such a compound's gap is typically 0.6 to 1.1 eV too narrow, and can close.", "With spin–orbit coupling a gap in r²SCAN is usually too narrow, unless the bands are inverted, so it needn't be nearer the real one than the gap without."], "caution": "Some of these results are doubtful; see the notes after them.", "values": {"surface_energy_J_per_m2": 0.33, "ionisation_energy_eV": 4.27, "electron_affinity_eV": 3.39, "ionisation_energy_hse06_eV": 4.84, "electron_affinity_hse06_eV": 3.34, "gap_at_face_eV": 0.88, "tensile_surface_stress_averaged_over_directions_N_per_m": -0.2, "outer_atoms_move_out_from_slab_middle_A": {"Cu": -1.74}}, "structure": {"cell": {"a": 4.022, "b": 13.821, "c": 14.33}, "sites": [["K", "4a", 0, 0.1112, 0], ["Bi", "4a", 0, 0.3493, 0.2098], ["Bi", "4a", 0, 0.3817, 0.827], ["Cu", "4a", 0, 0.1486, 0.5262], ["S", "4a", 0, 0.0158, 0.78], ["S", "4a", 0, 0.2546, 0.373], ["S", "4a", 0, 0.2671, 0.6431], ["S", "4a", 0, 0.4289, 0.0065]], "relaxed_in": "r²SCAN", "starting_structure": "a measured one from the Crystallography Open Database", "slab": {"atoms": 96, "thickness_A": 18.2, "surface_cell": {"a": 9.17, "b": 14.33, "gamma": 90.0}}}, "ground_state": {"method": "r²SCAN", "program": "dft", "energy_above_hull_meV_per_atom": 1, "magnetic_order": "none"}, "notes_on_the_results": {"notes": ["Relaxing forms new Cu–S bonds of 2.15 Å in place of severed ones.", "It moves Cu atoms by up to 2.5 Å, so the values are of a face that has rearranged, and may no longer end as it was cut.", "The cut breaks 6.1 Bi–S (2.75 to 2.92 Å), 4.6 Cu–S (2.30 to 2.64 Å) and 4.6 K–S (3.23 to 3.33 Å) bonds per nm², for the two new faces together.", "The values leave out spin–orbit coupling, which takes the crystal's gap from 0.88 to 0.30 eV, and can move both band edges. If it inverts the bands, the real face may have states that cross the gap.", "Another cut of this face gives 0.28 J/m²."]}, "run_times": {"this_property": ["The learned potential PET-OMat, first guess at the structure, which DFT may not use (16 atoms): 11 s on 4 vCPUs (AMD EPYC).", "The learned potential PET-OMat, screening and relaxations of candidate slabs, 4 runs (at most 128 atoms): from 47 s (1 face) to 7.0 min (13 faces) on 16 vCPUs, summing to 10 min.", "r²SCAN relaxation in a fixed cell, 12 runs (cell with vacuum): from 76 s (64 atoms, 6 k-points, 9 steps) to 5.5 min (144 atoms, 4 k-points, 9 steps) on 16 vCPUs, summing to 36 min.", "r²SCAN single point, 6 runs: from 37 s (16 atoms, 96 k-points) to 7.6 min (64 atoms, 8 k-points, cell with vacuum) on 4 vCPUs, summing to 13 min.", "r²SCAN single point, 21 runs: from 24 s (48 atoms, 8 k-points, cell with vacuum) to 3.9 min (144 atoms, 6 k-points, cell with vacuum) on 16 vCPUs, summing to 33 min.", "r²SCAN single point with band energies, 6 runs (cell with vacuum): from 2.6 min (80 atoms, 8 k-points, bands at 14 k-points) to 12 min (144 atoms, 6 k-points, bands at 12 k-points) on 16 vCPUs, summing to 35 min.", "r²SCAN single point with band energies, 2 runs (16 atoms, bands at 1 k-point): 30 s (40 k-points) and 35 s (54 k-points) on 4 vCPUs (Intel Xeon).", "HSE06 single point (16 atoms, 40 k-points): 45 s on 32 vCPUs (Intel Xeon).", "HSE06 single point, 6 runs (cell with vacuum): from 4.1 min (48 atoms, 6 k-points) to 13 min (96 atoms, 4 k-points) on 16 vCPUs, summing to 46 min.", "Together these used 44 vCPU-hours.", "These runs were for 8 cuts of its faces together."]}}